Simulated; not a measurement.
{"formula": "RbTl3Mn2Cl9", "space_group": "P-3m1", "property": "magnetocrystalline anisotropy and orbital moments", "method": {"name": "r²SCAN with spin–orbit coupling, by second variation with a local stand-in for r²SCAN's exchange–correlation kernel in the spins' response", "program": "dft", "known_error": "On 20 ferromagnetic metals in our tests, given their measured structures and orders, it had the measured easy direction for 15 and the anisotropy constant within a factor of two for 10, but another order can reverse its sign."}, "notes": ["These values belong to the calculated collinear order, which may well not be the real one, and another order would have others.", "The finest k-mesh has 864 points, with 238 empty bands and a smearing of 0.1 eV.", "The remaining notes are on the crystal's structure and ground state.", "r²SCAN+U+rVV10 can choose the wrong magnetic order, or give one to a crystal that really has none."], "caution": "The crystal's structure or ground state is in some doubt; see the notes after the results.", "structure": {"cell": {"a": 6.968, "c": 10.555}, "sites": [["Rb", "1a", 0, 0, 0], ["Tl", "1b", 0, 0, 0.5], ["Tl", "2d", "1/3", "2/3", 0.2594], ["Mn", "2d", "1/3", "2/3", 0.6494], ["Cl", "3f", 0.5, 0, 0.5], ["Cl", "6i", 0.1661, 0.8339, 0.7653]], "relaxed_in": "r²SCAN+U+rVV10 (U = 1.7 eV on Mn)", "starting_structure": "a calculated one from the Alexandria database"}, "values": {"anisotropy_constant_MJ_per_m3": null}, "ground_state": {"method": "r²SCAN+U+rVV10", "program": "dft", "energy_above_hull_meV_per_atom": 86, "magnetic_order": "ferromagnetic", "kind_of_order_is_decided_in_this_method": false}, "notes_on_the_results": {"notes": ["None of the figures below is given as a value, since it is an oxide or a halide that comes out as a metal, which is often false and then spoils the anisotropy.", "Spin–orbit coupling is added to the collinear state by second variation. In r²SCAN the spin moments within atomic spheres are Mn 4.03 μB. This calculation leaves out the U, so its moments and gap differ from the ground state's. The net spin moment gives μ₀M = 0.24 T.", "The easy axis comes out as c. Spins at right angles to it, along a, cost 0.0141 meV per magnetic atom more, so K = 0.0102 MJ/m³, to within about 0.0002 from the k-points and their smearing.", "Orbital moments within atomic spheres, in second variation, with the spins along c and then along a, and positive where parallel to the atom's spin: Mn −0.001 and −0.002 μB.", "The remaining notes are on the crystal's structure and ground state.", "The magnetic order is undecided, since the lowest states are too close to rank with confidence.", "The Mn ions lie on a symmetry axis and, by a rough count from the net moment, may have their d level partly filled, and no run started from a Jahn–Teller distortion that alternates from ion to ion. So r²SCAN+U+rVV10 could have missed a gap that needs such a distortion, or an order of the orbitals or charges.", "The ground state's Fermi level lies about 0.2 eV below a gap of about 2.9 eV, with 1 hole between them for every 15 atoms.", "The crystal comes out as a metal with its U, which suits insulators: a U favours moments, and an order of charges or orbitals that would open a gap can be missed."]}, "run_times": {"this_property": ["r²SCAN single point with force-theorem magnetic anisotropy, 2 runs (15 atoms, 108 k-points, spin-polarised): 74 s and 4.5 min (864-point k-mesh for the non-self-consistent bands) on 16 vCPUs (Intel Xeon).", "pymatgen, Ewald sums of magnetic dipoles: 1 s on 4 vCPUs (AMD EPYC).", "Together these used 92 vCPU-minutes."]}}